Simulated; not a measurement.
{"formula": "SrCaIrGa", "space_group": "R3m", "property": "Bader charges", "method": {"name": "r²SCAN+rVV10, with Bader's analysis of the density", "program": "our DFT code", "known_error": "In our tests on over 100 crystals, our DFT code's and VASP's mean charges of an element differed by 0.01 e in the median, and by about 0.3 e at most, in perchlorates, where our DFT code's match a calculation with all the electrons."}, "notes": ["A Bader charge is not an oxidation state: in a salt it's usually smaller, and in an alloy it also counts how the atoms share the space.", "Our own script averages the atoms' charges, and gives any maximum of the density on a bond between two like atoms of a non-metal or metalloid to those atoms.", "Electrons between the atoms, as in an electride, count as an atom's unless the density has a maximum there.", "The values leave out spin–orbit coupling."], "structure": {"cell": {"a": 4.262, "c": 23.01}, "sites": [["Sr", "3a", 0, 0, 0], ["Ca", "3a", 0, 0, 0.1719], ["Ir", "3a", 0, 0, 0.4244], ["Ga", "3a", 0, 0, 0.7586]], "relaxed_in": "r²SCAN+rVV10", "starting_structure": "a calculated one from the Alexandria database"}, "values": {"mean_charges_e": {"Sr": 1.11, "Ca": 0.96, "Ir": -2.01, "Ga": -0.06}, "mean_basin_volumes_Å3": {"Sr": 30.2, "Ca": 30.0, "Ir": 39.0, "Ga": 21.4}}, "ground_state": {"method": "r²SCAN+rVV10", "program": "our DFT code", "energy_above_hull_meV_per_atom": 43, "magnetic_order": "none"}, "run_times": {"this_property": ["Our DFT code, r²SCAN+rVV10 single point with Bader charges (4 atoms, 2,048 k-points): 48 s on 4 vCPUs (Intel Xeon)."]}}